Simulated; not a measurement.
{"formula": "Mg4P6N12S", "space_group": "I-43m", "property": "point defect", "of": {"defect": "F on S's site"}, "method": {"name": "HSE06 supercell at one k-point, with the atoms held where r²SCAN left them after a search in PBEsol, and corrected for its size", "program": "VASP 6.6.1, with our DFT code for the band gap and the permittivities, and pydefect 0.10.1 for the correction", "known_error": "Twenty donors' levels were 0.13 eV from measured ones on average, but the eight deeper than 0.1 eV were 0.3 off and the worst 1.2."}, "notes": ["Only the nearest neighbours are listed, so longer bonds may be left out.", "The remaining notes are on the crystal's structure and ground state.", "The gap in r²SCAN is typically 20 to 30% too narrow, by our tests."], "caution": "Some of these results are doubtful; see the notes after them.", "structure": {"cell": {"a": 8.285}, "sites": [["Mg", "8c", 0.1713, 0.1713, 0.1713], ["P", "12d", 0.25, 0.5, 0], ["N", "24g", 0.1428, 0.1428, 0.4173], ["S", "2a", 0, 0, 0]], "relaxed_in": "r²SCAN", "starting_structure": "a measured one from the Crystallography Open Database"}, "values": {"host_band_gap_eV": 6.35, "stable_charges": [1, 0, -1, -2], "transition_levels": [{"charges": "+1/0", "above_valence_band_eV": 3.77, "below_conduction_band_eV": 2.58}, {"charges": "0/-1", "above_valence_band_eV": 4.27, "below_conduction_band_eV": 2.08}, {"charges": "-1/-2", "above_valence_band_eV": 6.2, "below_conduction_band_eV": 0.16}]}, "ground_state": {"method": "r²SCAN", "program": "our DFT code", "energy_above_hull_meV_per_atom": 0, "magnetic_order": "none"}, "notes_on_the_results": {"notes": ["Charges from +1 to −3 were calculated, in a supercell of 92 atoms whose images lie 11.7 Å apart. There, at one mean-value k-point, away from Γ, VASP relaxed 21 defect structures with PBEsol, and then, with r²SCAN, the best at each charge that the defect held. A relaxation stops, often at its first step in the second functional, once it is predicted to gain under 4 meV more in the first or 8 meV in the second, and that gain is counted. One that runs out of steps may have up to 50 meV left. The size correction (after Kumagai and Oba) uses a static permittivity of 7.4.", "VASP then ran HSE06 on five of the defect's structures and on the perfect cell, with the atoms held. Those are the states that were stable in r²SCAN or might become so, and the hybrid hasn't tested any other charge. The valence-band top is the perfect cell's highest level, moved by r²SCAN's step from its k-point to the true top, and the gap of 6.4 eV is HSE06's by our DFT code.", "As the Fermi level rises through the gap, the defect's charge goes from +1 to 0, then −1, then −2. (+1/0) lies 3.77 eV above the valence-band top and 2.58 eV below the conduction-band bottom. (0/−1) lies 4.27 eV above the valence-band top and 2.08 eV below the conduction-band bottom. (−1/−2) lies 6.20 eV above the valence-band top and 0.16 eV below the conduction-band bottom.", "Counting from the valence-band top, the study from r²SCAN's energies, in the same gap, has (+1/0) at 3.66 eV; (0/−1) at 4.29 eV; (−1/−2) at 6.17 eV.", "At a charge of +1, it has 3 Mg at 2.31 Å, where S had 4 Mg at 2.46 Å (of which 1 Mg is now 3.23 Å away), and lies 0.4 Å off the site. At a charge of 0, with one unpaired electron and 43% of the atoms' spin on one Mg and one F, it has 3 Mg at 2.17 Å, where S had 4 Mg at 2.46 Å (of which 1 Mg is now 3.42 Å away), and lies 0.9 Å off the site. At a charge of −1, it has 3 Mg at 2.12 Å, where S had 4 Mg at 2.46 Å (of which 1 Mg is now 3.61 Å away), and lies 1.4 Å off the site. At a charge of −2, with one unpaired electron and 40% of the atoms' spin on two Mg, it has 3 Mg at 2.11 Å, where S had 4 Mg at 2.46 Å (of which 1 Mg is now 3.64 Å away), and lies 1.6 Å off the site.", "That near the conduction-band bottom, and at so high a charge, (−1/−2) may not lie in the gap at all, given the error of the correction for the cell's size.", "HSE06 often makes so wide a gap too narrow, by a few tenths of an eV or, in the widest, by over 2 eV, so levels may lie further from one edge or both than is given, and one just inside the true gap may be missed."]}, "run_times": {"this_property": ["Our DFT code, r²SCAN single point (23 atoms, 32 k-points): 11 s on 4 vCPUs (AMD EPYC).", "Our DFT code, HSE06 single point with band energies (23 atoms, 3×3×3 k-mesh, bands at 2 k-points): 33 s on 16 vCPUs (AMD EPYC).", "Our DFT code, r²SCAN single point with band energies (23 atoms, 4×4×4 k-mesh, bands at 4 k-points): 13 s on 4 vCPUs (AMD EPYC).", "Our DFT code, r²SCAN DFPT Γ-point phonons, permittivity and Born charges with their ground state (23 atoms, 32 k-points, further k-points of its own for the field's response): 92 s on 16 vCPUs (Intel Xeon).", "pydefect, finite-size charge corrections, 25 runs: 2 to 3 s each on 4 vCPUs, summing to 56 s.", "Its runs, timed or not, include those on the perfect crystal, and the semilocal search for the defect's structures."]}}